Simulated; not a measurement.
{"material": "amorphous Be₀.₅Hf₀.₅O₁.₂₉N₀.₁₄ on 4H-SiC", "family": "amorphous insulators on GaN and silicon carbide", "design": {"channel": "4H-SiC", "host": "Be", "guest": "Hf", "share": 0.5, "nitrogen": 0.1}, "what": "one cell of amorphous Be₀.₅Hf₀.₅O₁.₂₉N₀.₁₄", "formula": "Be24Hf24N6O63", "method": "Quenched from the melt with the learned potential PET-MAD, which also gave the vibrations, and relaxed with its cell in r²SCAN (our DFT code). The gap with vibrations is from one snapshot, so its difference from the gap at rest is noisy. A gap is at Γ. It passes over one filled level for every 20 anions, and up to as many empty ones that are spread over fewer than ten atoms. The optical permittivity is from r²SCAN in VASP.", "check_against_measurements": {"summary": "Barriers for holes were compared with 18 photoemission values from three groups, mostly of simple oxides on GaN. A change of insulator within one group's values was 0.63 eV off, against 1.03 eV for predicting no change, but among the metal oxides alone it was hardly better than predicting no change. Barriers for electrons failed the same check (1.6 eV off, no better than no change), and oxynitrides, the interface's own dipole and the other properties are unchecked.", "properties": {"barrier for holes": {"bar": "missed, with an error in a change of 0.63 eV, where 0.5 was allowed and predicting no change gives 1.03", "least_change_taken_as_resolved": "0.65 eV"}}, "failed": {"barrier for electrons": "an error in a change of 1.63 eV, against a bar of 0.50 and 1.60 for predicting no change"}}, "known_limit": "Against 12 measured cases on GaN and SiC, ten of this method's conduction edges were within about 0.8 eV, as often high as low. MgO's was about 3 eV too low, and that of an oxide of Al and Ti 1.5 eV too high. So a change in the barrier for electrons between insulators was no better than predicting none.", "caveats": ["By our own rule, a cell is partly crystallised if its cations' strongest Bragg peak is over half a perfect crystal's. Glassy ones have 0.15 to 0.4 of it, and some lie between.", "The hybrid's gaps of these glasses can miss those of real films by about 2 eV either way. Silica's is 9.9 eV against a measured 8.9 (Afanas'ev and Stesmans, 2000), and MgO's barriers on GaN are 2.3 eV for holes and 0.1 for electrons, against a measured 1.2 and 2.8 (Supardan and colleagues, 2019)."], "quench_ps": 13.8, "partly_crystallised": false, "density_g_cm3": 7.176, "optical_permittivity_zz": 3.95, "gap_ev": {"r2scan": 4.339, "hse06": 5.353, "dielectric_dependent_pbe0": 6.141, "dielectric_dependent_pbe0_with_vibrations": 5.876}, "cations": {"Be": {"anions_around": 3.542, "median_bond_angstrom": 1.621}, "Hf": {"anions_around": 6.417, "median_bond_angstrom": 2.126}}, "largest_force_left_ev_angstrom": 0.043, "structure_from_learned_potential": {"lattice_angstrom": [[10.894, 0.0, 0.0], [0.0, 10.894, 0.0], [0.0, 0.0, 10.894]], "sites_fractional": [["O", 0.0834, 0.4764, 0.1102], ["O", 0.8464, 0.2062, 0.9549], ["O", 0.689, 0.6626, 0.1932], ["O", 0.0119, 0.8294, 0.8449], ["Be", 0.7396, 0.4872, 0.8352], ["Be", 0.3422, 0.0557, 0.1878], ["Be", 0.0238, 0.7466, 0.9618], ["Be", 0.8886, 0.1729, 0.8285], ["O", 0.3049, 0.1645, 0.4855], ["Hf", 0.9817, 0.6332, 0.1772], ["O", 0.7693, 0.4441, 0.9733], ["Hf", 0.8717, 0.0835, 0.0965], ["Hf", 0.251, 0.1672, 0.6688], ["O", 0.0204, 0.4246, 0.5907], ["Be", 0.8986, 0.6541, 0.703], ["Hf", 0.7692, 0.7628, 0.9149], ["Be", 0.105, 0.5358, 0.6286], ["O", 0.8779, 0.4673, 0.1975], ["O", 0.6257, 0.2418, 0.535], ["Be", 0.5263, 0.9903, 0.6741], ["O", 0.0273, 0.2253, 0.1133], ["Be", 0.6318, 0.786, 0.1552], ["O", 0.3081, 0.754, 0.6572], ["Be", 0.4486, 0.882, 0.2743], ["O", 0.1346, 0.7152, 0.0448], ["O", 0.8758, 0.3158, 0.4303], ["Be", 0.5312, 0.6376, 0.8026], ["Hf", 0.5663, 0.2, 0.1765], ["O", 0.2509, 0.8509, 0.8568], ["O", 0.6675, 0.7519, 0.4982], ["O", 0.4466, 0.1334, 0.6554], ["O", 0.0392, 0.6565, 0.6645], ["O", 0.6447, 0.6069, 0.8849], ["Be", 0.6855, 0.9795, 0.2333], ["O", 0.809, 0.9504, 0.938], ["O", 0.0825, 0.7539, 0.2757], ["O", 0.4493, 0.9336, 0.7889], ["O", 0.7243, 0.4955, 0.5093], ["O", 0.5544, 0.3488, 0.0717], ["Be", 0.2186, 0.785, 0.33], ["Hf", 0.6098, 0.0023, 0.915], ["Hf", 0.387, 0.4231, 0.0114], ["Hf", 0.1692, 0.3326, 0.2064], ["Hf", 0.1334, 0.8202, 0.6943], ["N", 0.7878, 0.7606, 0.7186], ["O", 0.2683, 0.107, 0.8566], ["O", 0.4231, 0.1361, 0.0998], ["O", 0.9921, 0.8776, 0.5672], ["Hf", 0.3863, 0.6035, 0.2662], ["O", 0.2363, 0.3033, 0.0257], ["Hf", 0.2953, 0.7888, 0.0355], ["Be", 0.3046, 0.9772, 0.806], ["Hf", 0.9219, 0.3653, 0.0371], ["O", 0.166, 0.9158, 0.3934], ["N", 0.479, 0.5816, 0.0843], ["O", 0.2531, 0.512, 0.9125], ["O", 0.1898, 0.3188, 0.7521], ["O", 0.9792, 0.066, 0.3595], ["Hf", 0.4846, 0.117, 0.4569], ["Be", 0.0523, 0.352, 0.7683], ["N", 0.8996, 0.6929, 0.0243], ["Hf", 0.5627, 0.3971, 0.4437], ["O", 0.2445, 0.5191, 0.6553], ["Be", 0.1416, 0.4555, 0.9723], ["O", 0.5976, 0.8659, 0.2742], ["O", 0.8484, 0.5273, 0.7407], ["O", 0.2723, 0.9659, 0.0813], ["O", 0.5426, 0.9558, 0.5286], ["Hf", 0.1604, 0.0976, 0.3941], ["O", 0.4073, 0.013, 0.31], ["O", 0.1163, 0.3083, 0.3742], ["O", 0.6427, 0.091, 0.3291], ["Hf", 0.3796, 0.6045, 0.5625], ["Be", 0.967, 0.15, 0.6488], ["O", 0.8066, 0.23, 0.2153], ["O", 0.0821, 0.1786, 0.5647], ["Be", 0.3751, 0.7975, 0.7832], ["O", 0.2204, 0.1443, 0.2212], ["O", 0.9385, 0.268, 0.7373], ["N", 0.6068, 0.8183, 0.0112], ["O", 0.8327, 0.9527, 0.2272], ["O", 0.939, 0.0478, 0.7667], ["Be", 0.9583, 0.9597, 0.8852], ["Be", 0.6656, 0.7143, 0.6356], ["Hf", 0.6574, 0.5002, 0.1085], ["Be", 0.0368, 0.3174, 0.4897], ["Be", 0.8205, 0.3637, 0.2885], ["Be", 0.6432, 0.8846, 0.4499], ["O", 0.5694, 0.1715, 0.8738], ["O", 0.6695, 0.0588, 0.0979], ["O", 0.7837, 0.9413, 0.461], ["Hf", 0.8241, 0.939, 0.6462], ["Be", 0.5306, 0.6882, 0.9853], ["O", 0.6646, 0.9902, 0.7351], ["O", 0.0256, 0.0228, 0.999], ["Hf", 0.8118, 0.1343, 0.4024], ["O", 0.4292, 0.7028, 0.8807], ["N", 0.3484, 0.7832, 0.2229], ["O", 0.6798, 0.4272, 0.2848], ["O", 0.5388, 0.6547, 0.6672], ["O", 0.2707, 0.6548, 0.4133], ["Be", 0.2773, 0.4402, 0.779], ["Hf", 0.8291, 0.3879, 0.6178], ["O", 0.6938, 0.3734, 0.7492], ["O", 0.8772, 0.6985, 0.3407], ["O", 0.0289, 0.4128, 0.897], ["Hf", 0.7074, 0.6265, 0.3764], ["O", 0.8422, 0.1293, 0.5823], ["O", 0.4834, 0.2692, 0.3329], ["Hf", 0.9673, 0.8691, 0.377], ["Hf", 0.5381, 0.2829, 0.7322], ["Hf", 0.1862, 0.1177, 0.0186], ["O", 0.3155, 0.4422, 0.204], ["O", 0.4207, 0.3885, 0.8275], ["O", 0.2144, 0.9885, 0.6724], ["O", 0.4549, 0.4163, 0.5891], ["N", 0.5086, 0.5768, 0.3984]]}, "structure_after_r2scan": {"lattice_angstrom": [[10.936, 0.046, 0.1], [0.046, 11.042, -0.127], [0.1, -0.127, 10.718]], "sites_fractional": [["O", 0.0757, 0.4749, 0.1146], ["O", 0.8518, 0.2065, 0.9524], ["O", 0.6735, 0.661, 0.1935], ["O", 0.0157, 0.8253, 0.843], ["Be", 0.7476, 0.4841, 0.8305], ["Be", 0.3605, 0.0541, 0.181], ["Be", 0.0221, 0.749, 0.9644], ["Be", 0.888, 0.1738, 0.823], ["O", 0.3093, 0.1666, 0.4915], ["Hf", 0.9757, 0.6354, 0.1825], ["O", 0.7708, 0.4416, 0.9712], ["Hf", 0.8745, 0.0771, 0.0836], ["Hf", 0.2538, 0.1606, 0.6763], ["O", 0.0224, 0.4216, 0.5748], ["Be", 0.8976, 0.6546, 0.6994], ["Hf", 0.7667, 0.7734, 0.9202], ["Be", 0.102, 0.5332, 0.6208], ["O", 0.87, 0.4734, 0.2108], ["O", 0.6147, 0.2467, 0.5407], ["Be", 0.528, 0.9929, 0.6812], ["O", 0.0352, 0.2251, 0.112], ["Be", 0.6247, 0.7886, 0.1613], ["O", 0.3124, 0.7513, 0.6581], ["Be", 0.4443, 0.8839, 0.2832], ["O", 0.1332, 0.7132, 0.0444], ["O", 0.8446, 0.3081, 0.4153], ["Be", 0.5322, 0.6323, 0.8054], ["Hf", 0.5908, 0.2189, 0.1754], ["O", 0.2484, 0.8483, 0.8591], ["O", 0.6621, 0.7551, 0.499], ["O", 0.4475, 0.1341, 0.6624], ["O", 0.0378, 0.655, 0.6557], ["O", 0.6418, 0.6061, 0.8949], ["Be", 0.6838, 0.9887, 0.2312], ["O", 0.8273, 0.9459, 0.9438], ["O", 0.0846, 0.7471, 0.284], ["O", 0.4422, 0.9356, 0.7919], ["O", 0.7263, 0.4941, 0.4964], ["O", 0.539, 0.3538, 0.0609], ["Be", 0.2202, 0.7801, 0.3376], ["Hf", 0.5725, 0.0196, 0.936], ["Hf", 0.374, 0.4285, 0.0081], ["Hf", 0.1711, 0.3308, 0.2043], ["Hf", 0.1347, 0.8153, 0.6911], ["N", 0.7859, 0.7617, 0.7194], ["O", 0.271, 0.1033, 0.8599], ["O", 0.4632, 0.1085, 0.0944], ["O", 0.9894, 0.8762, 0.5736], ["Hf", 0.3845, 0.6057, 0.2674], ["O", 0.2572, 0.2879, 0.0345], ["Hf", 0.2962, 0.7831, 0.0369], ["Be", 0.2969, 0.9722, 0.8056], ["Hf", 0.9151, 0.3611, 0.0501], ["O", 0.1714, 0.9073, 0.4052], ["N", 0.4663, 0.5895, 0.0783], ["O", 0.2377, 0.5109, 0.9108], ["O", 0.1857, 0.3162, 0.7526], ["O", 0.9973, 0.0591, 0.3595], ["Hf", 0.4886, 0.1202, 0.4603], ["Be", 0.0496, 0.3436, 0.7813], ["N", 0.8968, 0.6971, 0.0277], ["Hf", 0.5639, 0.3962, 0.4378], ["O", 0.2393, 0.5157, 0.6527], ["Be", 0.1169, 0.4847, 0.9713], ["O", 0.5972, 0.8751, 0.2798], ["O", 0.8494, 0.5277, 0.7312], ["O", 0.286, 0.9635, 0.0788], ["O", 0.5484, 0.9623, 0.5318], ["Hf", 0.1805, 0.0868, 0.3889], ["O", 0.3971, 0.0126, 0.318], ["O", 0.1267, 0.2951, 0.3759], ["O", 0.6469, 0.1001, 0.3282], ["Hf", 0.3809, 0.5999, 0.5646], ["Be", 0.9693, 0.1474, 0.6441], ["O", 0.8034, 0.2376, 0.1909], ["O", 0.0908, 0.1732, 0.5675], ["Be", 0.3746, 0.7988, 0.784], ["O", 0.2364, 0.1435, 0.2166], ["O", 0.9398, 0.2676, 0.7324], ["N", 0.6024, 0.8252, 0.017], ["O", 0.8319, 0.974, 0.2361], ["O", 0.9396, 0.0483, 0.7645], ["Be", 0.9653, 0.9562, 0.8814], ["Be", 0.6644, 0.7154, 0.6379], ["Hf", 0.6418, 0.5052, 0.0923], ["Be", 0.0807, 0.3079, 0.5081], ["Be", 0.8053, 0.3628, 0.2837], ["Be", 0.6458, 0.8868, 0.4494], ["O", 0.5727, 0.1828, 0.8717], ["O", 0.6795, 0.0618, 0.0932], ["O", 0.7854, 0.9399, 0.4652], ["Hf", 0.8161, 0.9424, 0.6542], ["Be", 0.529, 0.696, 0.9855], ["O", 0.6598, 0.9896, 0.7512], ["O", 0.0354, 0.0181, 0.9949], ["Hf", 0.8238, 0.1249, 0.3924], ["O", 0.4296, 0.7069, 0.8795], ["N", 0.3475, 0.7842, 0.2289], ["O", 0.6618, 0.4078, 0.2603], ["O", 0.5431, 0.6477, 0.6684], ["O", 0.2707, 0.6538, 0.4192], ["Be", 0.2694, 0.4389, 0.7758], ["Hf", 0.8332, 0.3842, 0.6047], ["O", 0.6964, 0.3759, 0.7416], ["O", 0.8699, 0.7101, 0.3371], ["O", 0.0186, 0.4136, 0.9022], ["Hf", 0.7054, 0.6301, 0.3766], ["O", 0.8456, 0.1305, 0.5765], ["O", 0.4826, 0.2645, 0.3283], ["Hf", 0.9741, 0.8692, 0.3861], ["Hf", 0.5388, 0.2895, 0.7286], ["Hf", 0.1892, 0.1115, 0.0249], ["O", 0.3038, 0.4533, 0.2036], ["O", 0.4132, 0.3955, 0.8213], ["O", 0.2138, 0.9841, 0.6748], ["O", 0.4529, 0.4195, 0.584], ["N", 0.5094, 0.5743, 0.3965]]}, "run_times": ["r²SCAN and HSE06 on the channel's crystal in our DFT code (8 atoms): 8 s on 16 vCPUs (Intel Xeon).", "melt, quench and vibrations of the glass with PET-MAD, 6 runs (117 atoms): 2,008 to 2,180 s each on 4 vCPUs (AMD EPYC, Intel Xeon).", "r²SCAN relaxation of the glass in our DFT code, 6 runs (117 atoms): 238 to 533 s each on 16 vCPUs (Intel Xeon).", "levels of the glass in our DFT code, once with HSE06 and twice with dielectric-dependent PBE0, 6 runs (117 atoms): 568 to 757 s each on 16 vCPUs (Intel Xeon).", "melt and quench of the insulator on the channel with PET-MAD, 10 runs (291 atoms): 993 to 1,577 s each on 16 vCPUs (AMD EPYC).", "r²SCAN relaxation of the stack in our DFT code, 10 runs (387 atoms): 249 to 673 s each on 16 vCPUs (Intel Xeon)."]}